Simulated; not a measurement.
{"formula": "NaSn(HPO4)F", "space_group": "Pnma", "property": "electric field gradients and quadrupole couplings", "method": {"name": "r²SCAN+rVV10", "program": "dft", "known_error": "In our tests on 74 crystals, 83 quadrupole couplings of various elements lay typically 10% from the measured ones, and within 25% four times in five, though small ones can be far off."}, "notes": ["The gradients are for atoms at rest. Vzz is the tensor's principal value of largest size. A coupling is the size of eQVzz/h, for the isotope's tabulated quadrupole moment Q (Stone, IAEA, INDC(NDS)-0833, 2021). A site's number counts its element's sites in the structure's order.", "Spin–orbit coupling is left out, which can move the gradients at and beside Sn. In our tests it moved some heavy elements' by next to nothing, and Bi's in Bi₂Se₃ by over half.", "Our tests had no ²H. Where water or a CH₃, NH₃ or NH₄ group turns, a measured coupling is an average, and can be far smaller.", "The remaining notes are on the crystal's structure and ground state.", "The gap in r²SCAN+rVV10 is typically 20 to 30% too narrow, by our tests."], "caution": "Some of these results are doubtful; see the notes after them.", "values": {"sites": {"Na": {"Vzz_1e21_V_per_m2": -0.78, "asymmetry": 0.99, "isotope": "23Na", "quadrupole_coupling_size_MHz": 1.95, "highest_NQR_line_MHz": 1.12}, "Sn": {"Vzz_1e21_V_per_m2": -27.6, "asymmetry": 0.03}, "H": {"Vzz_1e21_V_per_m2": 3.3, "asymmetry": 0.11, "isotope": "2H", "quadrupole_coupling_size_MHz": 0.228, "highest_NQR_line_MHz": 0.177}, "P": {"Vzz_1e21_V_per_m2": 4.72, "asymmetry": 0.63}, "O1": {"Vzz_1e21_V_per_m2": 11.7, "asymmetry": 0.99, "isotope": "17O", "quadrupole_coupling_size_MHz": 7.26, "highest_NQR_line_MHz": 1.92}, "O2": {"Vzz_1e21_V_per_m2": 7.47, "asymmetry": 0.17, "isotope": "17O", "quadrupole_coupling_size_MHz": 4.63, "highest_NQR_line_MHz": 1.38}, "O3": {"Vzz_1e21_V_per_m2": 9.12, "asymmetry": 0.45, "isotope": "17O", "quadrupole_coupling_size_MHz": 5.64, "highest_NQR_line_MHz": 1.63}, "F": {"Vzz_1e21_V_per_m2": 8.14, "asymmetry": 0.05}}}, "structure": {"cell": {"a": 4.74, "b": 5.187, "c": 18.553}, "sites": [["Na", "4c", 0.2252, 0.25, 0.008], ["Sn", "4c", 0.286, 0.25, 0.6411], ["H", "4c", 0.1822, 0.25, 0.2557], ["P", "4c", 0.263, 0.25, 0.3714], ["O", "4c", 0.3493, 0.25, 0.2872], ["O", "4c", 0.4461, 0.25, 0.1232], ["O", "8d", 0.0997, 0.5091, 0.9039], ["F", "4c", 0.1645, 0.25, 0.5358]], "relaxed_in": "r²SCAN+rVV10", "starting_structure": "a measured one from the Crystallography Open Database"}, "ground_state": {"method": "r²SCAN+rVV10", "program": "dft", "energy_above_hull_meV_per_atom": 0, "magnetic_order": "none"}, "notes_on_the_results": {"notes": ["Where the asymmetry is near 1, Vzz's sign and axis say little."]}, "run_times": {"this_property": ["r²SCAN+rVV10 single point with electric field gradients (36 atoms, 84 k-points): 22 s on 16 vCPUs (AMD EPYC)."]}}